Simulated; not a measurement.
{"film": "Mo", "face": "Mo(110)", "precursor": "MoOCl3", "co_reactants": ["HCHO"], "about": "A calculated cycle of thermal atomic layer deposition (ALD), in growth on one face of the film itself, so it says nothing of nucleation on another material. Its values are calculated, and use a measurement only where they say so. The precursor and the process may never have been tried, and volatility wasn't calculated. * marks an adsorbed species, (g) a gas and (s) a solid. Formulas show which atoms are joined, and no multiple bonds.", "caveat": "In rev-vdW-DF2's tests of this slab with Cl, CO and an adatom, a finer k-mesh than the energies' moved an energy of adsorption by up to 0.03 eV (1.5%), a wider cell (where the site was the same) by 0.02 eV (0.8%), and more held layers by 0.02 eV (0.9%), where the percentages are of those energies' mean size.", "series": ["Thermal ALD on Mo(110) with HCHO, in which the metal's precursor changes", "Thermal ALD on Mo(110) from MoOCl3, in which the co-reactant changes", "Thermal ALD from MoOCl3 and HCHO, in which the film or its face changes"], "conditions": "MoOCl3 at 10 Pa for 2 s, then HCHO at 100 Pa for 10 s, each followed by 5 s in vacuum. Single MoOCl3 units are in equilibrium with larger molecules, which are taken to land as such units with no barrier.", "method": {"slab": "The slab was cut from the crystal at rev-vdW-DF2's lattice (a = 3.149 Å), and is 6.7 Å thick, with its lowest 50% of atoms held.", "dft": "Plane-wave PAW DFT in our DFT code. Each adsorbed fragment and each step was calculated alone on a slab about 11 to 14 Å wide. Learned potentials proposed poses and paths, and rev-vdW-DF2 gave the structures and the adsorbates' harmonic vibrations. r²SCAN+rVV10, optB88-vdW and RPBE are single points on those. optB88-vdW is close kin to rev-vdW-DF2, so their agreement shows little. RPBE has no dispersion, and can leave a molecule unbound on those structures, which acts as a false barrier to its landing, so its kinetics means little for bulky precursors.", "network": "The steps were listed by rule: the loss of each ligand, the scissions of small fragments, chosen transfers of H and of ligands, and the ways to volatile products. A step outside that list may be faster. A metal complex or silane that any of our cycles doses is taken only in the pose in which it lands, even where a step makes it on the face. Some have a form that is lower by 0.2 to about 2 eV, so such a step can be far too slow. No step here joins C* to C2*, which can matter. ", "rates": "Harmonic transition-state theory, on the adsorbates' own modes less a saddle's lowest, with those under 50 cm⁻¹ raised to that, and ideal gases with their full entropy. There's no tunnelling, and equivalent paths count once. Diffusion and a molecule's landing in its adsorbed state are assumed to have no barrier. An atom joins or leaves a solid, with no barrier, as a bare adatom. On a flat face a lone one usually lies well above the solid, so the last ligand may leave more easily at a real step or island. A metal atom can also do so with one of the face's O, as at a kink, and in a further run with one halogen. Either can give etching, which may or may not be real. Where DFT's layers of a compound film's own elements, or of Al or Zn, gather into islands, atoms also pass straight between those and the solids, which can speed etching as well as growth, though a step's values are a lone adatom's. Other atoms first have to leave theirs.", "simulation": "Our own mean-field rate equations, with 15 sites a nm² and nothing fitted to measurements, ran from the clean face for up to 100 cycles. Residues can go on building up for thousands, so even a growth that isn't marked as still changing may later fall, or stop. By-products never return, one with a metal, Si or B but no C or H leaves no faster than its vapour pressure in that functional allows (where it isn't also a reactant, and the calculated solids and 100 Pa of O2 can make it up; RPBE's is often many powers of ten above the others', and can give false etching), and the face keeps its structure. In a cycle, residues stay on top and block the face, and a solid that their chemical potentials favour is only noted. The precursor was also run by itself, on the steps that all its cycles on this face share, and once more with its metal's carbides, nitrides, oxides and phosphides free to grow and one atomic layer of the film within reach. Any carbon of its own can also become graphite, with no barrier, in a third such run, and in no other. In those three its own O, and its N except on a nitride, are crowded as its other fragments are. No other solid has a surface of its own, so the model can miss the growth of an oxide that ends a real window. The cycles ended sooner only where they repeated exactly, or were very slow to integrate. Any others are marked as still changing if their deposit varied by over 5% plus 0.005 atoms a nm² in the last 30, unless they swing. A swing's mean can depend on the time steps. Bare foreign adatoms that are under 1e-20 a site name no solid, unless the face also holds islands of them, or bare carbon chains.", "crowding": "A fragment's binding weakens as in DFT's layers of it, or of one with the same two or more atoms other than H, and steeply beyond the densest, which a small cell can make too sharp for a large ligand. Any other, and NH3, is raised by the layer's spreading pressure times its van der Waals footprint, and if it's volatile by at most its binding. Any attraction in DFT's layers is left out, unless single atoms gather into islands. A gas with a calculated vapour pressure counts as volatile above 1e-4 Pa, a sharp switch that can itself start or stop the growth. Only this cycle's own layers lend their curves, so another cycle on this face may crowd the same fragment differently. A molecule that may lie on top of the layer takes almost no room, so one that evaporates slowly can pile up past a layer. A metal complex's saddle is raised as its reactants are, and any other by the mean of its two sides. There are no hydrogen bonds between unlike species, so NH3 and H2O are hindered too much. In 5678 of our rev-vdW-DF2 calculations of a fragment or a saddle in a layer of another, made after this rule was chosen, the mean rise was 0.52 eV, and 0.80 eV by this rule, whose mean error was 0.50 eV (77% of the rises' mean size). 40% of those layers were of O, CO, Cl or F, and 75% on pure metals. A full layer can jam, since a step's products need their whole size in it, which can give a false lack of growth. Growth can be very sensitive to those sizes: making one residue 7% smaller cut one cycle's a hundredfold, and giving fragments that differ only in H their own sizes, in place of one, moved some onsets by over 200 K, in several functionals alike. The model also assumes that H crowds only H, that bare metal atoms crowd only each other, that a co-reactant's own O, N, halogen, Si, B, Al or Zn species crowd only each other (but for O beside a halide or oxide precursor), and that all the rest crowd each other. In DFT's layers those groups do crowd each other. The assumption stands in for a real layer's defects and for reactions on top of it, so the groups' amounts can add up to more than a real face holds. One further run has a single group."}, "checks_against_measurements": ["This model missed our pass mark against published processes (70% of each outcome right, and temperatures within 50 K, better than guessing their median and 75% in order). So did an earlier version, whose cases guided its changes. It ran at its own doses, on flat faces, and is fitted to no case, but wasn't built blind to any. Growth counted, self-limited or not, at any temperature that the paper tried, unless one foreign solid stayed favoured. The figures are rev-vdW-DF2's. Its new cases are too few for a pass. Of 6 processes that grew the metal, it grew it in 3, but all of those are just old cases with one more dose. In 6 that grew an oxide or a nitride, it grew no metal, but nothing else either. For 7 precursors, its temperatures of decomposition were a mean 219 K from the published ones (42% of the absolute temperature; +162 K with its sign), or 120 K (23%; +40 K) if their carbon can become graphite, against 85 K for guessing their median. Many of the published ones are only upper bounds, and one is disputed. On the old cases, which are no test of the changes, it grew the metal in 19 of the 24 that did (RPBE in 4, and rev-vdW-DF2 in 2 if every adsorbate crowds every other), and wrongly in 3 of the 11 that didn't. It was off by 78 K (16%; +58 K) in 18 lowest reported temperatures of growth, against 47 K for guessing, and by 267 K (50%; +255 K) in 8 of decomposition, or 126 K (24%; +37 K) with graphite, against 86 K. Temperatures outside 50 to 650 °C count as those ends, and without graphite 9 of the 15 precursors didn't decompose below 650 °C. Most of the processes that grew the metal burn the ligands of Ru, Rh or Ir, and none confirms the model's growth from a chloride, or of a silicide or an aluminide.", "Against the tabulated enthalpies of 26 whole reactions of 12 precursors (halides, carbonyls and RuO₄), for each molecule of precursor, the mean absolute error was 1.57 eV (47% of the mean size) in rev-vdW-DF2, 1.59 (47%) in r²SCAN+rVV10, 1.94 (57%) in optB88-vdW and 1.76 (52%) in RPBE. Every one was too far uphill in every method, so the methods' spread doesn't show this error. VASP repeated three of them in all but RPBE, and was a further 0.05 to 0.36 eV uphill (2% to 13% of the error). In rev-vdW-DF2, 93 differences between them of over 0.3 eV (5.1 on average) were 15% off, and 95% had the right sign. So rev-vdW-DF2 missed our pass mark (0.5 eV and 15%). For 3 that burn two precursors' ligands, the mean absolute error was 5.53 eV (8.9% of the mean size) in rev-vdW-DF2, 4.46 (7.1%) in r²SCAN+rVV10, 5.67 (9.1%) in optB88-vdW and 4.88 (7.8%) in RPBE. So rev-vdW-DF2 missed our pass mark (the same).", "Against 15 barriers of small molecules on Ru, Rh, Ir and NiAl, derived from measurements (three are those of functionals that match molecular beams, one of them RPBE), the mean absolute error was 0.41 eV (46% of the mean size) in rev-vdW-DF2, 0.50 (55%) in r²SCAN+rVV10, 0.35 (39%) in optB88-vdW and 0.16 (18%) in RPBE. On average rev-vdW-DF2 put the 7 from the gas 0.56 eV (77%) too low, the 5 splittings on the surface 0.29 eV (31%) too low and the 3 recombinations 0.28 eV (22%) too high. In rev-vdW-DF2, 29 differences between them of over 0.2 eV (0.87 on average) were 58% off, and 86% had the right sign. So rev-vdW-DF2 missed our pass mark (0.2 eV and 25%, with differences under 50% off and 85% right in sign). RPBE met it. Trends between faces are barely tested. No measured case had a halogen, a precursor or a large ligand, or was on Mo or a silicide.", "Against 9 binding energies of H, O and small molecules on Ru, Rh and Ir, derived from measurements, the mean absolute error was 0.33 eV (29% of the mean size) in rev-vdW-DF2, 0.49 (43%) in r²SCAN+rVV10, 0.33 (29%) in optB88-vdW and 0.29 (25%) in RPBE. In rev-vdW-DF2, all of them were too strong. RPBE's error is mostly that of NH₃ and two alkanes, which it binds too weakly or not at all. In rev-vdW-DF2, 7 differences between them of over 0.2 eV (0.61 on average) were 25% off, and 100% had the right sign. So rev-vdW-DF2 missed our pass mark (0.2 eV and 25%, with differences under 50% off and 85% right in sign). Trends between faces are barely tested. No measured case had a halogen, a precursor or a large ligand, or was on Mo or a compound."], "this_network": {"fragments": 56, "steps": {"with a saddle": 97, "with no saddle on their lowest proposed path": 3, "with an estimated top": 6, "dropped, since a fragment of theirs falls apart by itself": 2, "left out for want of a value": 1}, "layers": 11, "left_out": ["MoCl* + H* → Mo* + HCl*"]}, "how_steps_are_given": "Each functional's list is the reaction energy and the barrier (electronic, in eV), and log10 of the rate constant per second at 200, 300 and 400 °C. All are for the bare face, and count from reactants that lie apart, so crowding changes them. A rate is the constant times each reactant's coverage, and a landing's is for one site at its dose's pressure. The bonds and the prefactor are rev-vdW-DF2's, and the prefactor goes with the electronic barrier at 300 °C. The lists of fastest steps rank only scissions, chosen transfers and desorption, and not additions or most other reverse steps, which may be faster.", "cycle": {"simulation": "rev-vdW-DF2's at 400 °C", "outcome": "no growth of Mo, with solid C favoured", "route": "A closed route for one unit of film, which doesn't run at any useful rate. It's pieced together from the commonest steps in any of that simulation's cycles, with a preference for taking up a co-reactant and for ordinary by-products.", "net": {"reaction": "MoOCl3(g) + 3/2 HCHO(g) → Mo(s) + CO2(g) + 1/2 CO(g) + 3 HCl(g)", "electronic energy, and free energy at 200, 300 and 400 °C with each gas at 1 bar, in eV": {"rev-vdW-DF2": [0.27, -0.87, -1.07, -1.27], "r²SCAN+rVV10": [0.42, -0.73, -0.93, -1.13], "optB88-vdW": [0.55, -0.59, -0.8, -1.0], "RPBE": [0.47, -0.67, -0.88, -1.08]}, "agreement": "The functionals agree on the sign at 300 °C, where they differ by up to 0.27 eV, or 29% of its mean size.", "by_other_methods": {"about": "Enthalpy at 298 K, partly from measurement. The gases and the solid's free atoms are in each method, in Gaussians, with rev-vdW-DF2's vibrations. The atoms condense by their elements' measured enthalpies of sublimation (CRC Handbook, 2000), and a compound forms from its elements in rev-vdW-DF2. It has no spin–orbit coupling, whose lowering of a heavy atom would put deposition further downhill. No rate or simulation uses it. Against the tabulated enthalpies of 12 reductions of gaseous halides and oxides by H₂, the mean absolute error was 0.46 eV (20% of the mean size) in ωB97M-V, 0.55 (23%) in ωB97M(2) and 0.35 (15%) in CCSD(T). So ωB97M-V missed our pass mark (0.5 eV and 15%). On the 26 reactions by which the slabs' methods were checked, the mean absolute error was 0.72 eV (21% of the mean size) in ωB97M-V, 0.85 (25%) in ωB97M(2) and 0.32 (9.4%) in CCSD(T). On the 3 that burn ligands, the mean absolute error was 1.68 eV (2.7% of the mean size) in ωB97M-V, 1.68 (2.7%) in ωB97M(2) and 0.32 (2.1%) in CCSD(T) (on the 1 that gave a value). No scored case had Rh or Ir.", "enthalpy_at_25_°C_eV": {"CCSD(T)": -1.1, "ωB97M-V": -1.29, "ωB97M(2)": -0.75}}}, "doses": [{"dose": "MoOCl3", "sum": "MoOCl3(g) → Mo(s) + 3 Cl* + O*", "steps": [{"step": "MoOCl3(g) → MoOCl3*", "rev-vdW-DF2": [-5.36, 0.0, 3.7, 3.7, 3.7], "r²SCAN+rVV10": [-5.81, 0.0, 3.7, 3.7, 3.7], "optB88-vdW": [-5.28, 0.0, 3.7, 3.7, 3.7], "RPBE": [-3.18, 0.0, 3.7, 3.7, 3.7]}, {"step": "MoOCl3* → MoOCl2* + Cl*, with no saddle by assumption", "note": "Many starts of MoOCl3* fell apart as they relaxed on the learned potential PET-MAD, so the simulation lets it split and rejoin with no saddle, beside any path that has one. DFT didn't test that.", "reaction_energy_eV": {"rev-vdW-DF2": -0.36, "r²SCAN+rVV10": -0.29, "optB88-vdW": -0.4, "RPBE": -0.56}}, {"step": "MoOCl2* → MoCl2* + O*", "rev-vdW-DF2": [-0.74, 0.19, 10.3, 10.6, 10.9], "r²SCAN+rVV10": [-0.73, 0.15, 10.7, 11.0, 11.2], "optB88-vdW": [-0.75, 0.19, 10.3, 10.6, 10.9], "RPBE": [-0.85, 0.04, 11.9, 11.9, 12.0], "bonds_at_the_saddle": "Mo–O 2.53 Å", "log10_prefactor": 12.3}, {"step": "MoCl2* → MoCl* + Cl*", "rev-vdW-DF2": [0.04, 0.38, 8.8, 9.5, 10.0], "r²SCAN+rVV10": [-0.01, 0.35, 9.1, 9.8, 10.2], "optB88-vdW": [0.06, 0.4, 8.6, 9.3, 9.9], "RPBE": [0.11, 0.49, 7.7, 8.6, 9.2], "bonds_at_the_saddle": "Mo–Cl 2.88 Å", "log10_prefactor": 12.8}, {"step": "MoCl* → Mo* + Cl*", "rev-vdW-DF2": [-0.3, 0.09, 11.7, 11.9, 12.0], "r²SCAN+rVV10": [-0.32, 0.08, 11.8, 12.0, 12.1], "optB88-vdW": [-0.28, 0.09, 11.7, 11.9, 12.0], "RPBE": [-0.19, 0.14, 11.2, 11.5, 11.6], "bonds_at_the_saddle": "Mo–Cl 2.72 Å", "log10_prefactor": 12.7}, {"step": "Mo* → Mo(s)", "reaction_energy_eV": {"rev-vdW-DF2": -1.12, "r²SCAN+rVV10": -1.18, "optB88-vdW": -1.03, "RPBE": -0.99}}]}, {"dose": "HCHO", "sum": "3/2 HCHO(g) + 3 Cl* + O* → CO2(g) + 1/2 CO(g) + 3 HCl(g)", "steps": [{"step": "HCHO(g) → HCHO*", "times": "3/2", "rev-vdW-DF2": [-2.39, 0.0, 5.2, 5.1, 5.1], "r²SCAN+rVV10": [-2.68, 0.0, 5.2, 5.1, 5.1], "optB88-vdW": [-2.33, 0.0, 5.2, 5.1, 5.1], "RPBE": [-1.57, 0.0, 5.2, 5.1, 5.1]}, {"step": "HCHO* → HCO* + H*", "times": "3/2", "rev-vdW-DF2": [-0.46, 0.41, 9.9, 10.5, 10.9], "r²SCAN+rVV10": [-0.49, 0.43, 9.7, 10.3, 10.8], "optB88-vdW": [-0.44, 0.43, 9.6, 10.3, 10.7], "RPBE": [-0.42, 0.42, 9.8, 10.4, 10.8], "bonds_at_the_saddle": "C–H 1.62 Å", "log10_prefactor": 14.1}, {"step": "HCO* → CO* + H*", "times": "3/2", "rev-vdW-DF2": [-0.12, 0.67, 7.5, 8.6, 9.4], "r²SCAN+rVV10": [-0.16, 0.69, 7.3, 8.4, 9.2], "optB88-vdW": [-0.1, 0.7, 7.2, 8.3, 9.2], "RPBE": [-0.27, 0.53, 9.0, 9.8, 10.4], "bonds_at_the_saddle": "C–H 1.42 Å", "log10_prefactor": 14.5}, {"step": "CO* → CO(g)", "times": "1/2", "rev-vdW-DF2": [1.97, 1.97, -4.7, -1.1, 1.4], "r²SCAN+rVV10": [2.17, 2.17, -6.7, -2.8, -0.1], "optB88-vdW": [1.91, 1.91, -4.0, -0.5, 1.8], "RPBE": [1.45, 1.45, 0.9, 3.5, 5.3], "log10_prefactor": 16.2}, {"step": "CO* + O* → CO2*", "rev-vdW-DF2": [1.47, 1.74, -5.9, -2.7, -0.4], "r²SCAN+rVV10": [1.56, 1.86, -7.2, -3.8, -1.3], "optB88-vdW": [1.51, 1.76, -6.1, -2.8, -0.5], "RPBE": [1.58, 1.77, -6.2, -2.9, -0.6], "bonds_at_the_saddle": "C–O 1.66 Å", "log10_prefactor": 12.6}, {"step": "CO2* → CO2(g)", "rev-vdW-DF2": [1.55, 1.55, 0.1, 3.0, 5.0], "r²SCAN+rVV10": [1.77, 1.77, -2.2, 1.0, 3.3], "optB88-vdW": [1.54, 1.54, 0.2, 3.1, 5.1], "RPBE": [0.58, 0.58, 10.5, 11.6, 12.3], "log10_prefactor": 16.7}, {"step": "H* + O* → OH*", "times": "3", "rev-vdW-DF2": [1.12, 1.76, -4.9, -1.6, 0.7], "r²SCAN+rVV10": [1.17, 1.86, -5.9, -2.5, 0.0], "optB88-vdW": [1.12, 1.82, -5.4, -2.1, 0.3], "RPBE": [1.11, 1.74, -4.6, -1.4, 0.8], "bonds_at_the_saddle": "O–H 1.16 Å", "log10_prefactor": 13.9}, {"step": "Cl* + OH* → HCl* + O*", "times": "3", "note": "Its lowest proposed path had no saddle. Any further barrier is the height of a pose on that path over the lowest one.", "rev-vdW-DF2": [1.37, 1.37, 1.0, 3.4, 5.0], "r²SCAN+rVV10": [1.51, 1.51, -0.5, 2.2, 4.0], "optB88-vdW": [1.35, 1.35, 1.2, 3.6, 5.2], "RPBE": [1.16, 1.16, 2.9, 4.9, 6.3], "log10_prefactor": 15.4}, {"step": "HCl* → HCl(g)", "times": "3", "rev-vdW-DF2": [0.36, 0.36, 10.5, 11.1, 11.4], "r²SCAN+rVV10": [0.43, 0.43, 9.8, 10.4, 10.9], "optB88-vdW": [0.37, 0.37, 10.4, 11.0, 11.3], "RPBE": [-0.06, 0.0, 13.0, 13.1, 13.1], "log10_prefactor": 14.2}]}]}, "competing_reactions": {"fastest_steps_of_each_reactant_and_ligand": {"MoOCl3*": [{"step": "MoOCl3* → MoOCl2* + Cl*, with no saddle by assumption", "values": "as above"}, {"step": "MoOCl3* → MoOCl2* + Cl*", "rev-vdW-DF2": [-0.36, 0.2, 10.3, 10.6, 10.9], "r²SCAN+rVV10": [-0.29, 0.24, 9.9, 10.3, 10.6], "optB88-vdW": [-0.4, 0.18, 10.5, 10.9, 11.1], "RPBE": [-0.56, 0.17, 10.6, 10.9, 11.1], "bonds_at_the_saddle": "Mo–Cl 3.12 Å", "log10_prefactor": 12.4}, {"step": "MoOCl3* → MoCl3* + O*", "note": "In DFT further bonds parted beyond its top.", "rev-vdW-DF2": [0.12, 0.57, 6.6, 7.6, 8.4], "r²SCAN+rVV10": [0.18, 0.62, 6.0, 7.2, 8.0], "optB88-vdW": [0.08, 0.53, 7.0, 8.0, 8.7], "RPBE": [-0.21, 0.46, 7.8, 8.6, 9.2], "bonds_at_the_saddle": "Mo–O 2.72 Å", "log10_prefactor": 12.6}, {"step": "MoOCl3* → MoOCl3(g)", "rev-vdW-DF2": [5.36, 5.36, -37.1, -27.3, -20.4], "r²SCAN+rVV10": [5.81, 5.81, -41.9, -31.3, -23.8], "optB88-vdW": [5.28, 5.28, -36.2, -26.6, -19.8], "RPBE": [3.18, 3.18, -13.8, -8.1, -4.1], "log10_prefactor": 19.8}], "HCHO*": [{"step": "HCHO* → HCO* + H*", "values": "as above"}, {"step": "HCHO* → CH2* + O*", "rev-vdW-DF2": [-1.52, 0.41, 9.3, 10.0, 10.5], "r²SCAN+rVV10": [-1.65, 0.47, 8.7, 9.5, 10.1], "optB88-vdW": [-1.54, 0.39, 9.5, 10.1, 10.6], "RPBE": [-1.5, 0.42, 9.1, 9.9, 10.4], "bonds_at_the_saddle": "C–O 1.90 Å", "log10_prefactor": 13.6}, {"step": "HCHO* → HCHO(g)", "rev-vdW-DF2": [2.39, 2.39, -7.8, -3.4, -0.4], "r²SCAN+rVV10": [2.68, 2.68, -10.8, -5.9, -2.5], "optB88-vdW": [2.33, 2.33, -7.1, -2.9, 0.0], "RPBE": [1.57, 1.57, 1.0, 3.8, 5.8], "log10_prefactor": 17.6}]}, "the_precursor_alone": {"about": "One dose and purge of the precursor on the clean face at 400 °C, in rev-vdW-DF2's simulation.", "gases_given_off_less_taken_up_per_nm2": {"MoOCl3(g)": -42000, "MoCl4(g)": 21000, "MoO2Cl2(g)": 21000, "MoOCl4(g)": 1.0, "MoOCl2(g)": 0.3, "MoCl3(g)": 0.089}, "left_on_each_nm2": {"O*": 8.6, "Cl*": 4.0}, "doubt": "For its gases to leave at 400 °C, the model's crowding has to weaken their binding: MoCl4's by at least 3.1 eV, MoO2Cl2's by at least 2.4 eV, MoOCl4's by at least 3.6 eV and MoOCl2's by at least 2.4 eV. On a real face they may stay, or react in another way.", "one_of_its_routes": "MoOCl3(g) → 1/2 MoCl4(g) + 1/2 MoO2Cl2(g)", "steps": [{"step": "MoOCl3(g) → MoOCl3*", "values": "as above"}, {"step": "MoOCl3* → MoOCl2* + Cl*, with no saddle by assumption", "times": "1/2", "values": "as above"}, {"step": "MoOCl3* + Cl* → MoOCl4*", "times": "1/2", "rev-vdW-DF2": [1.06, 1.06, 1.4, 3.3, 4.7], "r²SCAN+rVV10": [1.11, 1.11, 0.9, 3.0, 4.4], "optB88-vdW": [1.06, 1.06, 1.3, 3.3, 4.7], "RPBE": [0.89, 0.89, 3.2, 4.9, 6.0], "bonds_at_the_saddle": "Mo–Cl 2.58 Å", "log10_prefactor": 12.7}, {"step": "MoOCl4* → MoCl4* + O*", "times": "1/2", "note": "In DFT further bonds parted beyond its top.", "rev-vdW-DF2": [-1.16, 0.16, 10.8, 11.0, 11.2], "r²SCAN+rVV10": [-1.18, 0.18, 10.5, 10.8, 11.0], "optB88-vdW": [-1.22, 0.12, 11.1, 11.4, 11.5], "RPBE": [-1.12, 0.12, 11.1, 11.3, 11.5], "bonds_at_the_saddle": "Mo–O 2.56 Å", "log10_prefactor": 12.4}, {"step": "MoCl4* → MoCl4(g)", "times": "1/2", "rev-vdW-DF2": [5.74, 5.74, -42.1, -31.6, -24.3], "r²SCAN+rVV10": [5.91, 5.91, -43.9, -33.1, -25.5], "optB88-vdW": [5.64, 5.64, -41.0, -30.7, -23.5], "RPBE": [3.59, 3.59, -19.2, -12.7, -8.2], "log10_prefactor": 18.9}, {"step": "MoOCl2* + O* → MoO2Cl2*", "times": "1/2", "note": "In DFT further bonds parted beyond its top.", "rev-vdW-DF2": [0.33, 0.62, 5.9, 7.1, 7.9], "r²SCAN+rVV10": [0.31, 0.66, 5.4, 6.7, 7.5], "optB88-vdW": [0.39, 0.61, 6.0, 7.1, 7.9], "RPBE": [0.53, 0.61, 6.0, 7.1, 7.9], "bonds_at_the_saddle": "Mo–O 2.79 Å", "log10_prefactor": 12.5}, {"step": "MoO2Cl2* → MoO2Cl2(g)", "times": "1/2", "rev-vdW-DF2": [4.99, 4.99, -34.5, -25.3, -18.9], "r²SCAN+rVV10": [5.57, 5.57, -40.6, -30.4, -23.3], "optB88-vdW": [4.94, 4.94, -33.9, -24.9, -18.6], "RPBE": [2.88, 2.88, -12.0, -6.7, -3.1], "log10_prefactor": 18.6}]}, "by_thermodynamics": {"about": "Each reactant's most favourable overall reaction by itself or with the film, whatever its rate, among the calculated solids and this network's gases, by rev-vdW-DF2's free energy at 300 °C.", "MoOCl3": {"reaction": "Mo(s) + MoOCl3(g) → 3/2 MoCl2(s) + 1/2 MoO2(s)", "electronic energy, and free energy at 200, 300 and 400 °C with each gas at 1 bar, in eV": {"rev-vdW-DF2": [-2.56, -1.25, -0.99, -0.74], "r²SCAN+rVV10": [-2.8, -1.49, -1.23, -0.97], "optB88-vdW": [-2.76, -1.45, -1.2, -0.94], "RPBE": [-0.93, 0.38, 0.64, 0.9]}, "agreement": "The functionals disagree on the sign at 300 °C, where they differ by up to 1.87 eV, or 184% of its mean size."}, "HCHO": {"reaction": "5/2 Mo(s) + HCHO(g) → Mo2C(s) + 1/2 MoO2(s) + H2(g)", "electronic energy, and free energy at 200, 300 and 400 °C with each gas at 1 bar, in eV": {"rev-vdW-DF2": [-2.58, -2.44, -2.37, -2.32], "r²SCAN+rVV10": [-2.65, -2.51, -2.45, -2.39], "optB88-vdW": [-2.64, -2.5, -2.44, -2.39], "RPBE": [-1.71, -1.57, -1.51, -1.46]}, "agreement": "The functionals agree on the sign at 300 °C, where they differ by up to 0.94 eV, or 43% of its mean size."}}, "decomposition_in_the_gas": {"method": "Single points in Gaussian bases in our DFT code, on PBE0-D3(BJ) structures, for the single steps that a search with the learned potential OrbMol-v2 found likeliest. Saddles have transition-state theory's rates, and bonds that break without one a ceiling, from rejoining at every collision. The rates are for 10 Pa of the vapour in 100 Pa of N2, and are forward ones alone, so less is lost where the products rejoin. Surfaces, chains and routes of several steps aren't counted, and can be far faster. Against 5 measured rates of silanes' and aluminium alkyls' eliminations at high pressure, the rates were off by a mean factor of 18.1 in ωB97M-V, 19.8 in PBE0-D3(BJ) and 86.0 in r²SCAN-D4. As free-energy barriers, in ωB97M-V, 8 differences between them of over 0.2 eV (0.68 on average) were 29% off, and 100% had the right sign. So ωB97M-V missed our pass mark (tenfold, with differences under 50% off and 85% right in sign). No transition metal's rate was checked, nor the slowing at low pressure. These rates aren't in the simulation.", "MoOCl3": {"fastest_at_400_°C": "MoOCl3 → MoOCl2 + Cl", "doubts": ["Some of these results are doubtful; see the notes after them."], "log10 of a ceiling on the calculated channels' forward rate per second at 200, 300 and 400 °C": {"ωB97M-V": [-18.6, -13.0, -9.1], "PBE0-D3(BJ)": [-19.8, -13.9, -9.9], "r²SCAN-D4": [-22.2, -15.8, -11.4], "ωB97M(2)": [-19.8, -13.9, -9.8], "CCSD(T)": [-18.5, -12.8, -9.0]}, "notes_on_the_results": {"doubts": ["The splitting of Mo2O2Cl6 isn't counted as decomposition. In ωB97M-V, 31.3% of the formula units in 10 Pa are single MoOCl3 at 100 °C, and 100% at 400 °C. The total lacks their reactions with each other, and the oligomers' own channels."]}}, "HCHO": {"fastest_at_400_°C": "HCHO → CO + H2", "log10 of the calculated channels' forward rate per second at 200, 300 and 400 °C": {"ωB97M-V": [-27.2, -20.6, -16.0], "PBE0-D3(BJ)": [-26.6, -20.1, -15.5], "r²SCAN-D4": [-25.1, -18.9, -14.5], "ωB97M(2)": [-28.1, -21.3, -16.5], "CCSD(T)": [-27.1, -20.5, -15.9]}}}}, "simulated_growth": {"about": "Simulated every 25 °C. Growth is the metal's atoms a nm² in the last cycle, and counts from 0.15. It's unlimited, as in chemical vapour deposition, if it's over 30 or if a dose of the precursor by itself still deposits over a quarter as much after 200 to 1,900 s of it, on the shared steps, which lack any traps or routes that this cycle's add. That deposit may then still be changing, by tenfold or more. What one reactant deposits otherwise is named at about that share, and etching is a net loss of the metal. Such rates assume an endless supply of gas. Self-limited growth needn't be saturated, since the cycle may clear the residues that stop a reactant by itself. A window is where growth is self-limited, the metal's share of the deposit is within 9 at.% of the film's, the precursor doesn't go on depositing with its residues, and no foreign solid is named. One is named only if it's favoured at the end of every dose (in unlimited growth, of the precursor's), among the elements and the incomplete set of compounds, nearly all binary, that were calculated. The face also has to hold over one atom a nm² of each of its foreign elements, even if only in whole ligands, so a solid may be favoured within a window too. Of several, the one that gains most for each of its atoms is named, though another may be more stable. All four functionals put every checked deposition from a halide, a carbonyl or RuO4 too far uphill, by about half of its enthalpy's mean size, so a lack of growth, or etching, may be false even where they agree.", "doubt": "MoCl3 or MoCl4 or MoOCl2 leaves as fast as its vapour pressure in the model allows at 50 to 150 and 350 to 375 °C in optB88-vdW. That rate is an upper bound, and the pressure can be several powers of ten off, so any etching, onset or end of growth there is unsure. Near or below the simulated amounts of O*, DFT's layers rebuild the face or react, so their saturation is unsure, and a real face may go on reacting.", "rev-vdW-DF2": {"outcomes": {"50 to 200 °C": "no growth of Mo, with solid C favoured", "225 °C": "no growth of Mo, with solid MoO2 favoured", "250 to 400 °C": "no growth of Mo, with solid C favoured", "425 to 600 °C": "no growth of Mo", "625 to 650 °C": "no growth of Mo, with solid MoO2 favoured"}, "°C": [100, 150, 200, 250, 300, 350, 400], "Mo in a cycle": [0, 0, 0, 0.027, 0, 0.0098, 0.035], "Mo from the precursor alone": [0, 0, 0.0059, 0.13, 0.14, 0.14, 0.18], "at_400_°C_where_the_cycles_give_no_growth": {"left_on_each_nm2": {"O*": 12, "C2*": 0.75, "C*": 0.29}, "most_limiting_step": "MoOCl4* → MoOCl4(g), in the dose and purge of MoOCl3. Its barrier on the bare face is 6.07 eV. Made ten times faster both ways, it raises the growth a few cycles later from 0.035 to 1.4, the most of 27 tried that pile up no residue. Over the last 20 of 200 more cycles the mean growth is 1.4 with that haste, and 0.035 without."}}, "r²SCAN+rVV10": {"outcomes": {"50 to 100 °C": "no growth of Mo, with solid C favoured", "125 to 650 °C": "no growth of Mo, with solid MoO2 favoured"}, "°C": [100, 150, 200, 250, 300, 350, 400], "Mo in a cycle": [0, 0, 0, 0, 0, 0, 0], "Mo from the precursor alone": [0, 0, 0, 0, 0, 0, 0], "at_400_°C_where_the_cycles_give_no_growth": {"left_on_each_nm2": {"O*": 14}}}, "optB88-vdW": {"outcomes": {"50 to 200 °C": "no growth of Mo, with solid C favoured", "225 °C": "no growth of Mo, with solid MoO2 favoured", "250 to 325 °C": "no growth of Mo, with solid C favoured", "350 to 375 °C": "no growth of Mo, with solid MoO2 favoured", "400 to 500 °C": "no growth of Mo", "525 to 650 °C": "no growth of Mo, with solid MoO2 favoured"}, "°C": [100, 150, 200, 250, 300, 350, 400], "Mo in a cycle": [0, 0, 0, 0.0063, 0, 0, 0.0052], "Mo from the precursor alone": [0, 0.0054, 0.0056, 0.067, 0.069, 0.081, 0.076], "at_400_°C_where_the_cycles_give_no_growth": {"left_on_each_nm2": {"O*": 14, "C*": 0.13, "C2*": 0.1}, "most_limiting_step": "MoOCl4* → MoOCl4(g), in the dose and purge of MoOCl3. Its barrier on the bare face is 5.98 eV. Made ten times faster both ways, it raises the growth a few cycles later from 0.0052 to 0.89, the most of 26 tried that pile up no residue. Over the last 20 of 200 more cycles the mean growth is 0.89 with that haste, and 0.0052 without."}}, "RPBE": {"outcomes": {"50 to 450 °C": "no growth of Mo, with solid C favoured", "475 to 550 °C": "etching, with solid C favoured", "575 °C": "etching, with solid Mo2C favoured", "600 to 650 °C": "etching"}, "°C": [100, 150, 200, 250, 300, 350, 400], "Mo in a cycle": [0, 0, 0, 0, 0, 0, -0.0086], "Mo from the precursor alone": [0, 0, 0, 0, 0, 0, -2.0], "still_changing_in_the_last_cycle": "425 to 450 °C", "at_400_°C_where_the_cycles_give_no_growth": {"left_on_each_nm2": {"O*": 8.3, "C2*": 2.7, "C*": 0.47}}}, "rev-vdW-DF2, if every adsorbate crowds every other": {"50 to 150 °C": "no growth of Mo, with solid C favoured", "175 to 225 °C": "no growth of Mo, with solid MoO2 favoured", "250 to 500 °C": "no growth of Mo", "525 to 650 °C": "no growth of Mo, with solid MoO2 favoured"}, "rev-vdW-DF2, if a metal atom can join or leave the film with one halogen, as at a kink": {"50 to 175 °C": "no growth of Mo, with solid C favoured", "200 to 225 °C": "no growth of Mo, with solid MoO2 favoured", "250 to 400 °C": "no growth of Mo, with solid C favoured", "425 to 450 °C": "no growth of Mo", "475 to 525 °C": "unlimited growth", "550 to 600 °C": "no growth of Mo", "625 to 650 °C": "no growth of Mo, with solid MoO2 favoured"}}, "one_simulated_cycle": {"about": "Cycle 16 of rev-vdW-DF2's simulation at 400 °C, on each nm². Only the largest amounts are given.", "doses": [{"dose": "MoOCl3", "gases_given_off_less_taken_up": {"MoOCl3(g)": -32000, "MoO2Cl2(g)": 16000, "MoCl4(g)": 16000, "MoOCl4(g)": 1.8, "MoOCl2(g)": 0.17, "MoCl3(g)": 0.047, "CO(g)": 0.015}, "left_after_its_purge": {"O*": 7.6, "Cl*": 3.4, "C2*": 0.74, "C*": 0.29}}, {"dose": "HCHO", "gases_given_off_less_taken_up": {"HCHO(g)": -56000, "H2(g)": 56000, "CO(g)": 56000, "HCl(g)": 3.4, "C2H2(g)": 2.4}, "left_after_its_purge": {"O*": 12, "C2*": 0.75, "C*": 0.29}}]}, "simulated_window_up_to_400_°C": {"rev-vdW-DF2": "none", "r²SCAN+rVV10": "none", "optB88-vdW": "none", "RPBE": "none", "agreement": "No functional has one.", "rev-vdW-DF2, if every adsorbate crowds every other": "none", "rev-vdW-DF2, if the steps whose tops weren't found have no barrier": "none", "rev-vdW-DF2, if a metal atom can join or leave the film with one halogen, as at a kink": "none"}}